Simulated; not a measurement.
{"formula": "Be2TeSe", "space_group": "I-42d", "property": "lattice thermal conductivity", "of": {"temperature_K": 300}, "method": {"name": "the phonons' Boltzmann equation with three-phonon, four-phonon and isotope scattering, and wave-like tunnelling between branches, on forces from r²SCAN", "program": "The DFT code, phono3py 4.13 and FourPhonon 1.3, with our own scripts for the force constants", "known_error": "In our test of r²SCAN near 300 K on 44 crystals that are bonded in three dimensions, it lay typically 13% above single crystals' measured values and 50% above polycrystals', and one in ten was off by a factor of 2."}, "notes": ["Te and Se are ordered here on sites with like surroundings, over which a real sample may mix them at random. The conductivity is the ordered model's. Scattering by disorder is left out, so the disordered alloy's may be several times lower, above all where it mixes unlike masses.", "The conductivity is a mean over directions, for the perfect lattice as it is at 0 K, whether or not that survives to this temperature.", "The force constants were fitted to the forces in 140 randomly displaced supercells, with Born charges found by perturbation theory with r²SCAN.", "The strongest bonds set the cubic forces' share, which says little of a loosely held atom.", "The carriers' medians are weighted by the heat that each mode carries, and that of the free path needn't be the product of the other two. These medians follow whichever modes still carry the heat, so more scattering can raise them.", "Branches are counted from the lowest at each wavevector.", "The phonons' mesh has 1,210 wavevectors, and a listed mode's share of the heat is that of all its equivalent wavevectors together. The modes nearest Γ also stand for the longer waves that the mesh misses, so their shares, and those of the lowest frequencies, depend on the mesh.", "The grains' walls are taken to scatter every phonon.", "Wavevectors q are in the reciprocal axes of the conventional cell.", "The values leave out spin–orbit coupling.", "The remaining notes are on the crystal's structure and ground state.", "The gap in r²SCAN is typically 20 to 30% too narrow, by our tests.", "With spin–orbit coupling a gap in r²SCAN is usually too narrow, so it needn't be nearer the real one than the gap without."], "values": {"conductivity_W_per_m_K": 42, "conductivity_by_axis_W_per_m_K": {"a": 42, "b": 42, "c": 43}, "isotopically_pure_conductivity_W_per_m_K": 66, "conductivity_in_100_nm_grains_W_per_m_K": 15, "frequency_below_which_heat_is_carried_in_100_nm_grains_cm-1": {"50%": 101, "90%": 158}, "percent_of_heat_by_the_lowest_three_branches_in_100_nm_grains": 49, "lattice_thermal_diffusivity_mm2_per_s": 25, "isochoric_heat_capacity_MJ_per_m3_K": 1.71, "heat_carriers": {"median_free_path_nm": 170, "median_speed_km_per_s": 2.7, "median_lifetime_ps": 62, "percent_of_heat_capacity_that_carries_half_the_heat": 2.1}, "frequency_below_which_heat_is_carried_cm-1": {"50%": 64, "90%": 143}, "percent_of_heat_by_frequency_cm-1": {"0 to 40": 24, "40 to 60": 23, "60 to 80": 15, "80 to 100": 9, "100 to 120": 9, "120 to 140": 9, "140 to 160": 7, "over 160": 4}, "percent_of_heat_by_branch": {"1": 31, "2": 20, "3": 19, "4": 3, "5": 5, "6": 4, "7 to 24": 18}, "modes_that_carry_the_most_heat": [{"branch": 3, "at": "q = (1/11, 0, 0)", "equivalent_wavevectors": 4, "frequency_cm-1": 28, "speed_km_per_s": 4.9, "lifetime_ps": 490, "percent_of_heat": 4.3}, {"branch": 1, "at": "q = (1/11, 0, 1/5)", "equivalent_wavevectors": 8, "frequency_cm-1": 23, "speed_km_per_s": 2.7, "lifetime_ps": 710, "percent_of_heat": 3.4}, {"branch": 3, "at": "q = (1/11, 0, 1/5)", "equivalent_wavevectors": 8, "frequency_cm-1": 45, "speed_km_per_s": 5.1, "lifetime_ps": 130, "percent_of_heat": 2.3}, {"branch": 3, "at": "q = (0, 0, 1/5)", "equivalent_wavevectors": 2, "frequency_cm-1": 30, "speed_km_per_s": 4.9, "lifetime_ps": 380, "percent_of_heat": 1.9}, {"branch": 1, "at": "q = (2/11, 1/11, 1/5)", "equivalent_wavevectors": 16, "frequency_cm-1": 41, "speed_km_per_s": 2.9, "lifetime_ps": 210, "percent_of_heat": 1.8}, {"branch": 1, "at": "q = (1/11, 1/11, 1/5)", "equivalent_wavevectors": 8, "frequency_cm-1": 29, "speed_km_per_s": 2.8, "lifetime_ps": 370, "percent_of_heat": 1.6}, {"branch": 2, "at": "q = (1/11, 0, 1/5)", "equivalent_wavevectors": 8, "frequency_cm-1": 30, "speed_km_per_s": 3.5, "lifetime_ps": 180, "percent_of_heat": 1.6}, {"branch": 2, "at": "q = (1/11, 1/11, 1/5)", "equivalent_wavevectors": 8, "frequency_cm-1": 30, "speed_km_per_s": 2.9, "lifetime_ps": 320, "percent_of_heat": 1.5}], "heat_capacity_weighted_anharmonic_linewidth_percent_of_frequency": 0.28, "cubic_forces_at_classical_thermal_displacements_percent_of_harmonic": 16, "four_phonon_percent_of_heat_carrying_phonons_scattering": 6, "tunnelling_percent_of_conductivity": 0}, "structure": {"cell": {"a": 5.412, "c": 10.811}, "sites": [["Be", "8d", 0.2779, 0.25, 0.125], ["Te", "4a", 0, 0, 0], ["Se", "4b", 0, 0, 0.5]], "relaxed_in": "r²SCAN", "starting_structure": "a calculated one from the Alexandria database"}, "ground_state": {"method": "r²SCAN", "program": "dft", "energy_above_hull_meV_per_atom": 28, "magnetic_order": "none"}, "notes_on_the_results": {"notes": ["The conductivity would be 7% higher without four-phonon scattering, and 3% lower in the relaxation-time approximation.", "Our own correction for the longest sound waves, which phono3py's mesh samples poorly, gives 10% of the conductivity.", "By the fitted force constants, the lowest optical mode at Γ is 117 cm⁻¹, moving the atoms mostly perpendicular to c, with 80% of its kinetic energy on Te and 15% on Se; and the lowest mode of the waves that double the cell, at q = (1/2, 1/2, 0), is 82 cm⁻¹, with 81% of its kinetic energy on Te and 13% on Se.", "A separate calculation of its harmonic spectrum, by frozen waves, found no imaginary mode at its own wavevectors."]}, "run_times": {"this_property": ["Drawing of randomly displaced supercells: 2 s on 4 vCPUs (Intel Xeon).", "r²SCAN single point, 70 runs: from 7 s (40 atoms, 9 k-points) to 17 s (40 atoms, 12 k-points) on 16 vCPUs (AMD EPYC), summing to 12 min.", "r²SCAN single point, 74 runs: from 12 s (24 atoms, 12 k-points) to 26 s (32 atoms, 12 k-points) on 4 vCPUs (AMD EPYC), summing to 24 min.", "r²SCAN DFPT permittivity and Born charges with their ground state (8 atoms, 5×5×5 k-mesh, further k-points of its own for the field's response): 13 s on 16 vCPUs (AMD EPYC).", "phono3py and FourPhonon, phonon Boltzmann transport with three-phonon scattering and randomly sampled four-phonon processes, after a fit of force constants to given forces (8 atoms, 1,210 three-phonon q-points): 3.0 min on 16 vCPUs (AMD EPYC).", "Together these used 5.7 vCPU-hours."]}}